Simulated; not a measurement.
{"formula": "Mn2Nb2O7", "space_group": "C2/m", "property": "relaxed structure and formation energy", "method": {"name": "r²SCAN+U (U = 1.7 eV on Mn)", "program": "dft", "known_error": "On oxides and halides with a U in our tests, it missed measured formation enthalpies by 0.03 eV per atom and volumes by 1% on average. Its competing phases and elements may have used any of our builds. Put on one zero, their energies agreed within 0.13 meV per atom in nine of ten, but about one magnetic run in fifty ended in another state."}, "notes": ["A learned potential took the relaxation's first steps, and DFT finished it. No distortion of lower symmetry was looked for, except any that an order of spins or orbitals brings, so the crystal may be unstable against one.", "The hull is built from a list of measured and predicted phases of these elements, in the same method. Most of those were relaxed by a learned potential and then loosely by DFT, which in a few left the potential's cell as it was.", "The energies of the metals with a U, and of O₂, F₂ and Cl₂, each have a shift that is fitted to measured formation enthalpies.", "A label such as O1 counts that element's sites, in the structure's order.", "The formation energy is relative to Mn's fitted energy, bcc Nb and O₂'s fitted energy.", "Our list of phases has no other structure of this formula, so none was compared.", "Its gap is called direct or indirect in the zone of the magnetic cell, which is twice as large as the crystal's primitive cell and folds its bands.", "In our tests on oxides of divalent Mn or Ni, the gap in r²SCAN with a U was mostly too narrow, by up to 1.8 eV.", "r²SCAN+U can choose the wrong magnetic order, or give one to a crystal that really has none."], "structure": {"cell": {"a": 6.684, "b": 8.946, "c": 5.345, "beta": 101.48}, "sites": [["Mn", "4g", 0, 0.3112, 0], ["Nb", "4i", 0.2536, 0, 0.3937], ["O", "2c", 0, 0, 0.5], ["O", "4i", 0.4368, 0, 0.7204], ["O", "8j", 0.2272, 0.1722, 0.2035]], "relaxed_in": "r²SCAN+U (U = 1.7 eV on Mn)", "before_relaxation": {"source": "a calculated one from the Alexandria database", "space_group": "C2/m", "cell": {"a": 6.755, "b": 9.138, "c": 5.418, "beta": 101.61}, "sites": [["Mn", "4g", 0, 0.3124, 0], ["Nb", "4i", 0.2531, 0, 0.3915], ["O", "2c", 0, 0, 0.5], ["O", "4i", 0.4361, 0, 0.7209], ["O", "8j", 0.2259, 0.1709, 0.2001]]}}, "values": {"formation_energy_eV_per_atom": -2.666, "energy_above_hull_meV_per_atom": 46, "band_gap_eV": 2.64, "gap_is_direct": false, "least_direct_gap_eV": 2.79, "density_g_per_cm3": 4.32, "volume_Å3_per_atom": 14.24, "magnetic_order": "antiferromagnetic", "kind_of_order_is_decided_in_this_method": true, "net_moment_μB_per_formula_unit": 0.0, "dimensions_of_bonding": 3, "is_polar": false, "nearest_neighbours_Å": {"Nb–O": 1.83, "Mn–O": 2.09}, "neighbours": {"Mn": "6 O (2 at 2.09, 2 at 2.24 and 2 at 2.31 Å)", "Nb": "5 O (4 at 1.83 to 1.92 and 1 at 2.27 Å) [NbO₅ trigonal bipyramid]", "O1": "2 Nb at 1.89 Å (180° apart)", "O2": "2 Nb at 1.92 and 2.27 Å and 2 Mn at 2.24 Å", "O3": "1 Nb at 1.83 Å and 2 Mn at 2.09 and 2.31 Å"}, "shortest_distances_of_other_pairs_Å": {"Nb–Nb": 3.26, "Mn–Nb": 3.37, "Mn–Mn": 3.38}, "lowest_mixture_of_other_formulas": [{"formula": "MnNb2O6", "space_group": "Pbcn", "share_of_atoms": 0.545, "formation_energy_eV_per_atom": -2.861, "structure_is_from": "the Materials Project"}, {"formula": "Mn4Nb2O9", "space_group": "P-3c1", "share_of_atoms": 0.455, "formation_energy_eV_per_atom": -2.533, "structure_is_from": "the Materials Project"}], "energy_above_that_mixture_meV_per_atom": 46}, "notes_on_the_results": {"notes": ["Through its 6 O, Mn shares edges with 3 Mn and 2 Nb, and corners with 4 Nb. Through its 5 O, Nb shares edges with 2 Mn and 1 Nb, and corners with 4 Mn and 1 Nb (Nb–O–Nb 180°).", "The relaxed crystal is itself among the listed phases, one built by analogy with a form of Mn₂V₂O₇.", "Occupations of the d shells' natural orbitals, out of 1 for each spin, with U = 1.7 eV on Mn: Mn, majority 1.00 × 2, 0.99 × 2, 0.98 and minority 0.08, 0.07, 0.04, 0.03, 0.02."]}, "run_times": {"relaxation_and_ground_state": ["The learned potential PET-OMat, first guess at the structure, which DFT may not use (11 atoms): 7 s on 4 vCPUs (Intel Xeon).", "r²SCAN+U single point, 12 runs (spin-polarised): from 8 s (11 atoms, 48 k-points, light settings) to 15 s (22 atoms, 24 k-points, light settings) on 4 vCPUs (AMD EPYC), summing to 2.3 min.", "r²SCAN+U single point, 6 runs (spin-polarised): from 5 s (22 atoms, 32 k-points, light settings) to 16 s (22 atoms, 144 k-points) on 16 vCPUs (AMD EPYC), summing to 57 s.", "r²SCAN+U relaxation (11 atoms, 64 k-points, spin-polarised, 7 steps): 11 s on 16 vCPUs (AMD EPYC).", "r²SCAN+U single point with band energies, 2 runs (22 atoms, 144 k-points, spin-polarised): 23 s (bands at 27 k-points) and 32 s (bands at 77 k-points) on 16 vCPUs (AMD EPYC).", "Together these used 42 vCPU-minutes."]}}